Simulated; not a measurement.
{"formula": "K2EuGeSe5", "space_group": "P2_1/c", "property": "electric field gradients and quadrupole couplings", "method": {"name": "r²SCAN+rVV10", "program": "dft", "known_error": "In our tests on 74 crystals, none a known magnet or with a U, 83 quadrupole couplings lay typically 10% from the measured ones, but small ones can be far off, and in four salts with nearly degenerate d orbitals Fe's Mössbauer splittings were mostly 1.6 to 3 times too large."}, "notes": ["The gradients are for atoms at rest. Vzz is the tensor's principal value of largest size. A coupling is the size of eQVzz/h, for the isotope's tabulated quadrupole moment Q (Stone, IAEA, INDC(NDS)-0833, 2021). A site's number counts its element's sites in the structure's order.", "Spin–orbit coupling is left out, which can move the gradients at and beside Eu. In our tests it moved some heavy elements' by next to nothing, and Bi's in Bi₂Se₃ by over half.", "We haven't compared a gradient at Eu with measurement, so the known error doesn't cover it.", "The gradients are those of the magnetic state, whose order, uneven filling of the orbitals or slight distortion can give a site a gradient or an asymmetry that the structure's symmetry forbids. Where it makes a site's atoms differ, the largest is given. An NQR line leaves out the hyperfine field of that order, which would split it.", "The remaining notes are on the crystal's structure and ground state.", "r²SCAN can make the volume of a compound of divalent Eu 5% too small.", "r²SCAN puts europium's filled 4f states too high, so the real gap may be much wider than r²SCAN's.", "r²SCAN+rVV10 can choose the wrong magnetic order, or give one to a crystal that really has none."], "caution": "Some of these results are doubtful; see the notes after them.", "structure": {"cell": {"a": 11.747, "b": 9.885, "c": 8.801, "beta": 90.51}, "sites": [["K", "4e", 0.0417, 0.2042, 0.0223], ["K", "4e", 0.1985, 0.5496, 0.8705], ["Eu", "4e", 0.4844, 0.2283, 0.1029], ["Ge", "4e", 0.2525, 0.0175, 0.7985], ["Se", "4e", 0.0687, 0.5123, 0.1979], ["Se", "4e", 0.2531, 0.6425, 0.5037], ["Se", "4e", 0.2894, 0.2425, 0.8662], ["Se", "4e", 0.4066, 0.537, 0.1355], ["Se", "4e", 0.4181, 0.5649, 0.67]], "relaxed_in": "r²SCAN+rVV10", "starting_structure": "a measured one from the Crystallography Open Database"}, "values": {"sites": {"K1": {"Vzz_1e21_V_per_m2": -1.45, "asymmetry": 0.89, "Vzz_axis": "at 22° to its shortest bond (to Se)", "isotope": "39K", "quadrupole_coupling_size_MHz": 2.12, "highest_NQR_line_MHz": 1.19}, "K2": {"Vzz_1e21_V_per_m2": -1.56, "asymmetry": 0.44, "Vzz_axis": "towards a neighbouring Se", "isotope": "39K", "quadrupole_coupling_size_MHz": 2.27, "highest_NQR_line_MHz": 1.17}, "Eu": {"Vzz_1e21_V_per_m2": -7.41, "asymmetry": 0.53, "isotope": "151Eu", "quadrupole_coupling_size_MHz": 162, "highest_NQR_line_MHz": 46.3}, "Ge": {"Vzz_1e21_V_per_m2": 3.09, "asymmetry": 0.75, "isotope": "73Ge", "quadrupole_coupling_size_MHz": 14.6, "highest_NQR_line_MHz": 2.32}, "Se1": {"Vzz_1e21_V_per_m2": 34.5, "asymmetry": 0.05}, "Se2": {"Vzz_1e21_V_per_m2": -31.9, "asymmetry": 0.56}, "Se3": {"Vzz_1e21_V_per_m2": 35.7, "asymmetry": 0.05}, "Se4": {"Vzz_1e21_V_per_m2": 28.0, "asymmetry": 0.65}, "Se5": {"Vzz_1e21_V_per_m2": 70.1, "asymmetry": 0.07}}}, "ground_state": {"method": "r²SCAN+rVV10", "program": "dft", "energy_above_hull_meV_per_atom": 17, "magnetic_order": "ferromagnetic", "kind_of_order_is_decided_in_this_method": false}, "notes_on_the_results": {"notes": ["Where the asymmetry is near 1, Vzz's sign and axis say little.", "The remaining notes are on the crystal's structure and ground state.", "The magnetic order is undecided, since the lowest states are too close to rank with confidence."]}, "run_times": {"this_property": ["r²SCAN+rVV10 single point with electric field gradients (36 atoms, 54 k-points, spin-polarised): 2.7 min on 16 vCPUs (AMD EPYC)."]}}